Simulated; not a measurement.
{"material": "amorphous Sb₄₀Te₆₀", "family": "selector and phase-change alloys", "design": {"base": "Te", "second": "Sb", "second_percent": 40, "third": null, "third_percent": 0, "fourth": null, "fourth_percent": 0}, "nominal_atomic_percent": {"Sb": 40.0, "Te": 60.0}, "method": "One cell of this glass, which learned potentials quenched from the melt and DFT then relaxed. One cell's values scatter about the glass's. The melts were cooled under a load, which was chosen to bring six trial glasses near their measured densities. So fast a quench leaves more disorder than a real glass has, and the composition may really crystallise or unmix. VASP then calculated the cells in r²SCAN+rVV10 at one k-point, without spin. A cell counts as relaxed if no force is over 0.15 eV/Å. A learned potential proposes how the ions follow a strain or a field, and directions in which it slides are pinned. That can leave one cell's modulus a fifth too high. The moduli are Voigt's averages, an upper bound. Neighbours are counted within 0.4 Å of the sum of their covalent radii but not across four-membered rings, and their means are over the atoms. The mean bond length averages each kind of bond's median. The formation energy is from the elements' crystals and molecules, whose runs had their own cutoff and k-meshes, with no correction. The electrons' responses are plain r²SCAN's. The spectrum is of independent electrons on a finer mesh, with the empty bands raised by HSE06's shift. Tauc's line is fitted where α is 100,000 to 400,000 per cm. The index is at 1550 nm, from that spectrum alone. The index leaves out the defects' absorption, below the Tauc gap or under 0.25 eV in r²SCAN. A nearly gapless cell's index can be a fifth from the others'.", "check_against_measurements": {"summary": "Against measurements on chalcogenide films and glasses, this method's mean error, and its root-mean-square error in a change, were: density 3% low and 4% (32 cases, and 1 with no value); Young's modulus 14% low and 20% (32 cases); index 7% high and 11% (18 cases); dielectric constant κ 4% high and 24% (8 cases, and 2 with no value); Tauc gap 22% low and 29% (27 cases). Over amorphous materials of all sorts, they were 1% high and 2% for 50 bond lengths, and 1% high and 13% for 53 coordination numbers. Between like materials the Tauc gap did no better than predicting no change. There were too few cases to judge dielectric constant κ. No formation energy or thermal conductivity was compared.", "properties": {"density": {"bar": "met", "least_change_taken_as_resolved": "10%"}, "Young's modulus": {"bar": "missed, with an error in a change of 20%, against a bar of 13% and 44% for predicting no change", "least_change_taken_as_resolved": "22%"}, "refractive index": {"bar": "missed, with an error in a change of 11%, against a bar of 3.5% and 22% for predicting no change", "least_change_taken_as_resolved": "13%"}, "mean bond length": {"bar": "missed, with an error in a change of 2.7% among films, against a bar of 2% and 22% for predicting no change", "least_change_taken_as_resolved": "4%"}, "mean coordination number": {"bar": "missed, with an error in a change of 13% (15% among films), against a bar of 10% and 69% for predicting no change", "least_change_taken_as_resolved": "17%"}}, "failed": {"Tauc gap, between like materials": "an error in a change of 29%, against a bar of 9% and 24% for predicting no change"}}, "atoms_in_the_cell": {"Sb": 40, "Te": 60}, "density_g_per_cm3": 5.91, "youngs_modulus_gpa": 20.127, "mean_coordination": 2.74, "mean_bond_length_angstrom": 2.907, "formation_energy_ev_per_atom": 0.002, "bulk_modulus_gpa": 20.012, "shear_modulus_gpa": 7.553, "failures": [], "structure_from_the_learned_potential": {"cubic_cell_side_angstrom": 15.063, "positions_angstrom": {"Sb": [[11.65, 4.695, 3.031], [6.22, 1.183, 11.913], [1.53, 9.415, 11.748], [14.161, 3.464, 3.857], [13.704, 14.125, 3.789], [7.904, 13.283, 6.701], [4.301, 0.096, 2.016], [14.318, 7.236, 12.012], [2.243, 2.895, 1.616], [11.0, 0.849, 1.769], [3.529, 11.594, 0.959], [13.403, 1.658, 12.634], [11.121, 4.307, 7.433], [14.677, 8.271, 4.616], [11.25, 10.027, 10.759], [7.533, 8.754, 6.394], [1.695, 14.807, 9.026], [7.248, 11.098, 10.088], [2.154, 1.049, 13.423], [7.023, 6.667, 8.57], [2.641, 13.247, 5.196], [11.244, 11.853, 1.182], [6.937, 6.632, 1.069], [8.589, 3.204, 0.047], [3.323, 6.83, 2.527], [13.409, 4.05, 9.278], [11.522, 8.05, 7.046], [10.069, 14.288, 10.073], [11.374, 7.388, 14.671], [14.374, 11.328, 8.436], [8.024, 14.107, 14.432], [10.519, 9.415, 3.481], [6.001, 5.308, 12.922], [4.174, 3.686, 5.125], [3.286, 10.396, 5.294], [6.996, 10.244, 13.735], [15.054, 9.348, 0.327], [9.468, 3.787, 10.999], [4.345, 8.613, 11.521], [6.89, 2.205, 7.606]], "Te": [[9.597, 7.121, 4.89], [7.579, 11.869, 1.037], [9.242, 12.072, 11.902], [12.819, 12.399, 10.68], [4.699, 4.241, 2.039], [7.01, 4.73, 6.23], [12.715, 10.248, 5.333], [1.843, 11.433, 9.682], [1.009, 6.484, 9.898], [14.921, 13.815, 7.021], [5.098, 12.893, 3.607], [0.022, 14.418, 12.704], [13.383, 8.476, 9.36], [0.365, 5.006, 1.787], [8.788, 5.656, 13.282], [9.994, 6.333, 9.054], [7.235, 14.384, 9.367], [11.127, 14.003, 14.401], [1.535, 11.376, 13.815], [10.874, 13.496, 3.585], [2.025, 1.867, 4.272], [1.818, 13.861, 1.566], [4.251, 7.935, 8.533], [1.318, 7.116, 14.122], [12.388, 9.837, 13.575], [11.519, 3.559, 0.396], [4.751, 8.693, 14.522], [9.642, 2.077, 8.47], [5.804, 8.143, 3.187], [2.784, 6.127, 5.217], [8.218, 4.583, 2.57], [10.506, 2.358, 4.394], [13.993, 12.093, 1.66], [7.981, 0.729, 1.657], [14.017, 1.205, 1.912], [7.224, 0.6, 5.293], [8.313, 11.018, 4.362], [1.175, 9.26, 6.795], [10.646, 13.546, 7.303], [5.534, 2.81, 14.217], [3.52, 1.502, 10.974], [3.366, 5.846, 11.24], [3.558, 3.567, 7.945], [12.969, 7.54, 1.931], [12.697, 1.322, 5.795], [12.41, 4.847, 11.82], [1.904, 9.706, 2.557], [0.553, 3.336, 12.839], [7.638, 8.414, 11.087], [9.546, 1.412, 12.581], [5.183, 11.743, 11.967], [5.164, 10.416, 7.617], [1.145, 2.296, 7.755], [9.578, 10.165, 7.879], [4.919, 14.156, 14.471], [13.694, 5.979, 6.03], [13.125, 1.284, 9.817], [4.001, 14.234, 7.471], [6.554, 3.741, 10.493], [9.012, 8.606, 0.749]]}}, "structure_relaxed_by_dft": {"cubic_cell_side_angstrom": 15.211, "positions_angstrom": {"Sb": [[11.694, 4.665, 3.008], [6.331, 1.237, 12.02], [1.552, 9.552, 11.939], [14.293, 3.301, 3.765], [13.878, 14.074, 3.685], [7.855, 13.715, 6.691], [4.393, 15.202, 2.221], [14.458, 7.216, 12.2], [2.35, 2.768, 1.638], [11.063, 0.769, 1.778], [3.547, 11.624, 1.046], [13.553, 1.544, 12.753], [11.542, 4.251, 7.506], [14.818, 8.47, 4.788], [11.245, 10.174, 10.929], [7.802, 8.904, 6.545], [1.606, 14.893, 9.002], [7.316, 11.265, 10.145], [2.182, 1.042, 13.436], [7.086, 6.852, 8.782], [2.648, 13.275, 5.256], [11.309, 11.965, 1.073], [7.091, 6.706, 1.155], [8.71, 3.279, 0.021], [3.373, 6.804, 2.45], [13.708, 3.929, 9.504], [11.728, 8.14, 7.235], [10.114, 14.635, 10.045], [11.497, 7.56, 14.848], [14.567, 11.344, 8.591], [7.963, 14.247, 14.525], [10.672, 9.518, 3.565], [6.089, 5.318, 12.953], [4.086, 3.91, 5.222], [3.31, 10.409, 5.368], [7.145, 10.364, 13.848], [15.136, 9.395, 0.419], [9.553, 3.941, 11.078], [4.37, 8.702, 11.721], [6.917, 2.399, 7.592]], "Te": [[9.806, 7.226, 5.038], [7.834, 12.082, 1.12], [9.305, 12.316, 11.899], [12.831, 12.54, 10.646], [4.775, 4.238, 2.068], [6.818, 4.931, 6.3], [12.851, 10.435, 5.446], [1.846, 11.649, 9.952], [1.017, 6.49, 10.113], [15.066, 13.806, 7.024], [5.166, 12.903, 3.787], [0.055, 14.488, 12.92], [13.484, 8.597, 9.613], [0.477, 4.859, 1.711], [8.844, 5.78, 13.427], [10.227, 6.29, 8.959], [7.247, 14.577, 9.389], [11.152, 14.168, 14.53], [1.598, 11.476, 14.021], [11.031, 13.577, 3.564], [1.885, 1.927, 4.393], [1.882, 13.929, 1.609], [4.392, 7.995, 8.641], [1.289, 7.201, 14.324], [12.479, 10.044, 13.784], [11.625, 3.521, 0.373], [4.925, 8.782, 14.689], [9.695, 2.242, 8.583], [5.821, 8.104, 3.276], [2.593, 6.295, 5.128], [8.401, 4.612, 2.645], [10.651, 2.309, 4.47], [14.169, 12.361, 1.431], [8.066, 0.772, 1.581], [14.147, 1.104, 1.894], [7.175, 0.887, 5.245], [8.309, 10.997, 4.292], [1.241, 9.262, 6.97], [10.621, 13.958, 7.221], [5.578, 2.835, 14.299], [3.598, 1.282, 10.981], [3.376, 5.926, 11.48], [3.468, 3.6, 8.008], [13.125, 7.562, 1.939], [12.931, 1.408, 5.836], [12.552, 4.795, 11.964], [1.899, 9.701, 2.619], [0.542, 3.276, 12.778], [7.815, 8.636, 11.241], [9.551, 1.567, 12.609], [5.308, 11.835, 12.141], [5.224, 10.477, 7.603], [1.063, 2.272, 7.592], [9.771, 10.357, 8.041], [4.921, 14.3, 14.826], [13.717, 6.126, 6.011], [13.195, 1.166, 9.929], [3.96, 14.298, 7.526], [6.583, 3.798, 10.575], [9.153, 8.708, 0.869]]}}, "run_times": ["melt and quench on a learned NEP in LAMMPS, and an anneal on PET-MAD-S 1.6, 6 runs (100 atoms): 768 to 848 s each on 4 vCPUs (Intel Xeon).", "r²SCAN+rVV10 relaxation in VASP, 5 runs (100 atoms): 998 to 1,172 s each on 16 vCPUs (AMD EPYC, Intel Xeon).", "r²SCAN response to a field in VASP, 2 runs (100 atoms): 3,761 to 6,747 s each on 16 vCPUs (AMD EPYC, Intel Xeon).", "r²SCAN+rVV10 force constants in VASP, 2 runs (100 atoms): 703 to 732 s each on 16 vCPUs (AMD EPYC).", "r²SCAN+rVV10 elastic constants in VASP, 5 runs (100 atoms): 832 to 1,507 s each on 16 vCPUs (AMD EPYC, Intel Xeon).", "HSE06 levels in VASP, 3 runs (100 atoms): 213 to 286 s each on 16 vCPUs (AMD EPYC).", "r²SCAN optical spectrum in VASP, 3 runs (100 atoms): 654 to 739 s each on 16 vCPUs (AMD EPYC).", "r²SCAN response to a field in VASP, with no result: 53 s on 16 vCPUs (Intel Xeon)."]}